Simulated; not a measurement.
{"formula": "YAl2N3", "space_group": "Cmc2_1", "property": "Seebeck coefficient against doping and temperature", "of": {"carriers": "electrons"}, "method": {"name": "Boltzmann equation at a constant relaxation time, on r²SCAN's bands with spin–orbit coupling", "program": "The DFT code and BoltzTraP2 26.3.1", "known_error": "In our only tests with gaps over 1 eV in r²SCAN, on three oxides and TiCoSb, whose gaps reach 2.2 eV, it fell short of all 14 measured coefficients, typically by a third."}, "notes": ["BoltzTraP2 interpolated the bands from 149 k-points that symmetry leaves distinct, and misses further points near the edges by about 1 meV.", "Each mass is that of one parabolic band with as many electrons and the same conductivity or Seebeck coefficient.", "The values without an axis are for grains of all orientations side by side.", "While one sign of carrier conducts, the coefficient depends on how the relaxation time changes with energy, and not on its length. The second set of values has scattering in proportion to the density of states, which in doped crystals missed measurements by more, nearly always falling short, and sometimes had the wrong sign.", "The highest power factor is sought among the dopings of 10¹⁷ to 10²¹ per cm³ that give the coefficient the carriers' own sign, and leave the Fermi level within 0.5 eV of the gap.", "Doping only moves the Fermi level in the static crystal's bands, which is crude at 10²¹ per cm³. Phonon drag and polarons are left out, and whether the crystal can be so doped or so heated isn't calculated.", "The remaining notes are on the crystal's structure and ground state.", "The gap in r²SCAN is typically 20 to 30% too narrow, by our tests."], "values": {"net_doping_per_cm3": [1e+18, 1e+19, 1e+20, 1e+21], "seebeck_coefficient_microvolt_per_K": {"300 K": [-445, -251, -92, -26], "600 K": [-537, -340, -158, -51], "900 K": [-593, -396, -207, -73]}, "seebeck_coefficient_with_scattering_by_density_of_states_microvolt_per_K": {"300 K": [-394, -204, -61, -3], "600 K": [-484, -289, -113, -17], "900 K": [-536, -339, -153, -32]}, "seebeck_coefficient_by_axis_microvolt_per_K": {"a": {"300 K": [-442, -248, -87, -3], "600 K": [-528, -332, -147, -9], "900 K": [-574, -377, -185, -19]}, "b": {"300 K": [-444, -251, -91, -28], "600 K": [-537, -340, -159, -54], "900 K": [-594, -396, -208, -76]}, "c": {"300 K": [-446, -252, -93, -29], "600 K": [-539, -343, -162, -56], "900 K": [-598, -400, -212, -80]}}, "conductivity_over_relaxation_time_1e18_per_ohm_m_s": {"300 K": [0.045, 0.45, 4.3, 35], "600 K": [0.043, 0.43, 4.2, 34], "900 K": [0.041, 0.41, 4.0, 34]}, "conductivity_over_relaxation_time_by_axis_1e18_per_ohm_m_s": {"a": {"300 K": [0.021, 0.2, 1.9, 9.7], "600 K": [0.019, 0.19, 1.8, 9.0], "900 K": [0.017, 0.17, 1.6, 8.3]}, "b": {"300 K": [0.049, 0.49, 4.7, 39], "600 K": [0.047, 0.47, 4.6, 38], "900 K": [0.045, 0.45, 4.4, 38]}, "c": {"300 K": [0.065, 0.65, 6.3, 56], "600 K": [0.063, 0.63, 6.2, 55], "900 K": [0.062, 0.62, 6.1, 55]}}, "fermi_level_above_the_conduction_band_bottom_eV": {"300 K": [-0.07, 0.0, 0.11, 0.45], "600 K": [-0.19, -0.07, 0.09, 0.44], "900 K": [-0.34, -0.16, 0.05, 0.43]}, "conductivity_mass_in_electron_masses": {"300 K": [0.63, 0.63, 0.65, 0.81], "600 K": [0.65, 0.66, 0.67, 0.82], "900 K": [0.68, 0.68, 0.7, 0.84]}, "seebeck_mass_in_electron_masses": {"300 K": [0.68, 0.69, 0.7, 0.87], "600 K": [0.7, 0.7, 0.71, 0.86], "900 K": [0.72, 0.72, 0.73, 0.84]}, "highest_power_factor_over_relaxation_time_1e10_W_per_m_K2_s": {"300 K": 3.8, "600 K": 11, "900 K": 20}, "doping_at_that_power_factor_per_cm3": {"300 K": 5e+19, "600 K": 2e+20, "900 K": 3e+20}, "seebeck_coefficient_at_that_power_factor_microvolt_per_K": {"300 K": -132, "600 K": -128, "900 K": -126}, "gap_of_these_bands_eV": 2.64}, "structure": {"cell": {"a": 10.126, "b": 5.737, "c": 5.126}, "sites": [["Y", "4a", 0, 0.1934, 0], ["Al", "8b", 0.1756, 0.3348, 0.4737], ["N", "4a", 0, 0.2114, 0.5281], ["N", "8b", 0.1942, 0.3622, 0.1092]], "relaxed_in": "r²SCAN", "starting_structure": "a calculated one from the Materials Project"}, "ground_state": {"method": "r²SCAN", "program": "dft", "energy_above_hull_meV_per_atom": 99, "magnetic_order": "none"}, "notes_on_the_results": {"notes": ["The bands have a gap of 2.64 eV, against a gap of 2.64 eV without spin–orbit coupling.", "Within 0.3 eV of their bottom, the conduction bands have minima at Γ (one valley)."]}, "run_times": {"this_property": ["r²SCAN+SOC single point with band energies, 3 runs (12 atoms, 72 k-points): from 9 s (bands at 31 k-points) to 18 s (bands at 96 k-points) on 16 vCPUs (AMD EPYC), summing to 41 s.", "BoltzTraP2, band interpolation and Boltzmann transport (12 atoms, 18 bands, 149 irreducible k-points): 9 s on 4 vCPUs (AMD EPYC).", "BoltzTraP2, band interpolation and search for valleys (12 atoms, 18 bands, 149 irreducible k-points): 4 s on 4 vCPUs (AMD EPYC).", "Together these used 12 vCPU-minutes."]}}